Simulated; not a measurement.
{"formula": "Ag2AuSbTe4", "space_group": "P2/m", "property": "Bader charges", "method": {"name": "r²SCAN+rVV10, with Bader's analysis of the density", "program": "our DFT code", "known_error": "In our tests on over 100 crystals, our DFT code's and VASP's mean charges of an element differed by 0.01 e in the median, and by about 0.3 e at most, in perchlorates, where our DFT code's match a calculation with all the electrons."}, "notes": ["Sites are numbered by element in the order of the structure's list, and are given only where an element's atoms differ by 0.05 e or more.", "A Bader charge is not an oxidation state: in a salt it's usually smaller, and in an alloy it also counts how the atoms share the space.", "Our own script averages the atoms' charges, and gives any maximum of the density on a bond between two like atoms of a non-metal or metalloid to those atoms.", "Electrons between the atoms, as in an electride, count as an atom's unless the density has a maximum there.", "The values leave out spin–orbit coupling."], "values": {"mean_charges_e": {"Ag": 0.15, "Au": -0.19, "Sb": 0.58, "Te": -0.17}, "charges_of_unlike_sites_e": {"Ag1": 0.18, "Ag2": 0.12}, "mean_basin_volumes_Å3": {"Ag": 20.5, "Au": 24.1, "Sb": 24.9, "Te": 30.1}}, "structure": {"cell": {"a": 7.257, "b": 4.191, "c": 7.364, "beta": 109.98}, "sites": [["Ag", "1a", 0, 0, 0], ["Ag", "1e", 0.5, 0.5, 0], ["Au", "1f", 0, 0.5, 0.5], ["Sb", "1g", 0.5, 0, 0.5], ["Te", "2m", 0.2732, 0, 0.7803], ["Te", "2n", 0.2114, 0.5, 0.2668]], "relaxed_in": "r²SCAN+rVV10", "starting_structure": "a calculated one from the Alexandria database"}, "ground_state": {"method": "r²SCAN+rVV10", "program": "our DFT code", "energy_above_hull_meV_per_atom": 37, "magnetic_order": "none"}, "run_times": {"this_property": ["Our DFT code, r²SCAN+rVV10 single point with Bader charges (8 atoms, 420 k-points): 17 s on 16 vCPUs (AMD EPYC)."]}}